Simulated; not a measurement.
{"material": "P4₂/mnm MgF₂(100) on P-6m2 WN(10-10), which rearranged", "what": "A dielectric film's permittivity, and the inverse capacitance of its ideal interface, calculated in r²SCAN+rVV10", "check_against_measurements": "The interface capacitance from this method failed its check against measurements, so it is only an ideal, abrupt interface's and shouldn't be taken for a real device's. On six measured capacitors it did worse than guessing, being about 60 m²/F too low for two of amorphous Al₂O₃, for which sapphire stood in, and from 7 too low to 9 too high for the others. The permittivities were far better than guessing, but also missed the bars that were set beforehand: the static one through a few crystals with soft modes, and the electronic one narrowly.", "cell": {"method": "Both lattices are from r²SCAN+rVV10 in VASP, and the electrode is strained to fit the film. This is the pair's smallest fit, whose faces needn't be those that would grow. The learned potential PET-MAD, with D3's dispersion, relaxed 32 placings and chose the endings and how the two lie. r²SCAN+rVV10 in our DFT code then relaxed the stack to 0.01 eV/Å, within any symmetry that it nearly had, and with the electrode's last 3 Å held where that potential left it. The DFT runs have no spin. It wasn't searched for unstable modes, and nothing tests whether the two would react.", "film": {"bulk_lattice_lengths_A": [4.586, 4.586, 3.027], "atoms": 90, "thickness_between_outer_atoms_A": 22.6, "plane_at_the_interface_before_relaxing": "3 F"}, "electrode": {"bulk_lattice_lengths_A": [2.845, 2.845, 2.888], "atoms": 40, "thickness_between_outer_atoms_A": 8.1, "plane_at_the_interface_before_relaxing": "5 N", "strain_in_the_plane": "+4.8% and −3.3%"}, "shortest_distance_across": "2.19 Å, from the electrode's W to the film's F"}, "warnings": ["Some of these results are doubtful; see the notes after them."], "definitions": "The permittivity is along the film's normal. For a film of thickness t, 1/C per area is t/(ε ε₀) plus this one interface's inverse capacitance, and a capacitor's other interface adds its own. t counts from where the film would begin if all its atoms had the density of its middle, and each Å by which that plane is moved into the film adds 11.29/ε m²/F. A negative value only means that the film acts thinner than t. The added oxide thickness is the same quantity in Å of SiO₂. The electrode's imperfect screening is included. A small part of that, the Fermi level's rise within its bands, was worked out from its levels outside the program. Here t counts from 1.13 Å above the electrode's highest atom. Our DFT code's own output counts t from the input's dielectric_boundary, midway between the two sides, and lacks that small part, so it prints another value.", "with_relaxed_ions": {"method": "r²SCAN+rVV10, on 9×2 k-points with 0.15 eV of Gaussian smearing. A charged sheet over the film draws in 3×10¹² electrons per cm², and the values come from a straight line through the potential's change in the film. The ions relax in its field, at 0 K, with the film free along its normal and in shear but clamped in its plane. Constant forces cancel those that the first relaxation left.", "program": "Our DFT code (PAW, 500 eV)", "known_error": "The permittivity was a median of 4% from measurements at room temperature, on 39 crystals, but four of the five measured above 30 came out 18 to 110% too high. The inverse capacitance failed its check, and in trials on about 40 stacks a thicker film, a tighter relaxation or an electrode's finer k-mesh moved it by up to 0.8 m²/F, but for one that then fell into another structure.", "errors_from_the_lines_bend_and_any_leak_alone": {"permittivity": 0.05, "inverse_capacitance_m2_per_F": 0.3}, "static_permittivity": 5.37, "inverse_interface_capacitance_m2_per_F": -1.1, "added_oxide_thickness_A": -0.4}, "with_frozen_ions": {"method": "r²SCAN+rVV10, on 9×2 k-points with 0.15 eV of Gaussian smearing. A charged sheet over the film draws in 3×10¹² electrons per cm², and the values come from a straight line through the potential's change in the film. The ions are frozen.", "program": "Our DFT code (PAW, 500 eV)", "known_error": "The permittivity was 5% too high on average, against 36 measured crystals. This inverse capacitance wasn't compared with measurements. A k-mesh twice as fine moved it by up to 0.3 m²/F on ten electrodes. VASP repeated it within 0.5 on five of the six stacks that had a value in both codes.", "errors_from_the_lines_bend_and_any_leak_alone": {"permittivity": 0.0006, "inverse_capacitance_m2_per_F": 0.02}, "electronic_permittivity": 1.96, "inverse_interface_capacitance_m2_per_F": 3.7, "added_oxide_thickness_A": 1.3}, "bulk_crystal": {"method": "The dielectric response of the film's bulk crystal in r²SCAN+rVV10, along the film's normal, at 0 K and in a fixed cell", "program": "our DFT code", "known_error": "Against measurements, the electronic value was 5% too high on average (41 crystals). The static one was a median of 5% off (43), but up to 60% too high where a mode is soft, and over three times too high in rutile.", "pressure_at_this_lattice_GPa": 1.2, "static_permittivity": 5.29, "electronic_permittivity": 1.96}, "structure": {"about": "As relaxed above. The first 90 atoms are the film's.", "cell_in_the_plane_A": [[3.027, 0.0], [0.0, 13.759]], "symbols": "F Mg F F Mg F F Mg F F Mg F F Mg F F Mg F F Mg F F Mg F F Mg F F Mg F F Mg F F Mg F F Mg F F Mg F F Mg F F Mg F F Mg F F Mg F F Mg F F Mg F F Mg F F Mg F F Mg F F Mg F F Mg F F Mg F F Mg F F Mg F F Mg F F Mg F W N W N W N W N W N W N W N W N W N W N W N W N W N W N W N W N W N W N W N W N", "positions_A": "3.10 1.61 38.18; 1.59 2.23 37.22; 3.10 3.31 36.39; 1.59 0.96 35.76; 3.10 0.00 34.90; 1.59 3.64 34.02; 0.07 1.35 33.46; 1.59 2.28 32.58; 0.07 3.21 31.69; 1.59 0.91 31.16; 0.07 -0.02 30.27; 1.59 3.66 29.38; 0.07 1.36 28.86; 1.59 2.29 27.97; 0.07 3.21 27.08; 1.59 0.93 26.55; 0.07 0.01 25.64; 1.59 3.67 24.78; 0.07 1.40 24.23; 1.59 2.35 23.35; 0.07 3.26 22.44; 1.59 1.03 21.92; 0.07 0.09 21.08; 1.59 3.56 20.04; 0.07 1.27 19.46; 1.58 2.17 18.52; 0.07 3.19 17.77; 1.58 0.74 16.96; 3.10 13.33 16.29; 1.59 3.48 15.66; 3.10 6.18 38.17; 1.59 6.81 37.22; 3.10 7.90 36.40; 1.59 5.55 35.75; 3.10 4.58 34.89; 1.59 8.23 34.03; 0.07 5.94 33.46; 1.59 6.88 32.59; 0.07 7.81 31.69; 1.59 5.51 31.17; 0.07 4.59 30.28; 1.59 8.25 29.38; 0.07 5.96 28.86; 1.59 6.88 27.97; 0.07 7.79 27.06; 1.59 5.51 26.56; 0.07 4.59 25.68; 1.59 8.21 24.72; 0.07 5.90 24.21; 1.59 6.80 23.30; 0.07 7.72 22.42; 1.59 5.47 21.81; 0.07 4.52 20.91; 1.59 8.23 20.10; 0.07 5.90 19.46; 1.59 6.89 18.62; 3.10 7.85 17.77; 1.58 5.61 17.07; 0.07 4.55 16.30; 1.59 8.83 15.62; 3.10 10.78 38.18; 1.59 11.41 37.23; 3.10 12.49 36.40; 1.59 10.13 35.76; 3.10 9.17 34.90; 1.59 12.81 34.02; 0.07 10.53 33.47; 1.59 11.46 32.59; 0.07 12.38 31.69; 1.59 10.10 31.16; 0.07 9.18 30.27; 1.59 12.82 29.36; 0.07 10.54 28.84; 1.59 11.45 27.94; 0.07 12.38 27.04; 1.59 10.06 26.53; 0.07 9.14 25.62; 1.59 12.85 24.75; 0.07 10.55 24.25; 1.59 11.47 23.34; 0.07 12.42 22.47; 1.59 10.02 21.99; 0.07 9.12 21.06; 1.59 12.91 20.28; 3.10 10.61 19.82; 1.59 11.54 18.95; 3.10 12.41 18.03; 1.59 10.15 17.63; 0.08 9.45 16.61; 1.58 12.05 15.82; 1.65 4.94 6.00; 0.14 6.31 6.70; 1.67 3.56 8.34; 0.13 4.94 9.13; 2.06 4.93 10.90; 0.59 6.30 11.56; 1.48 3.55 13.47; 0.06 4.99 14.12; 1.65 7.69 6.00; 0.14 9.07 6.70; 1.67 6.31 8.34; 0.13 7.69 9.13; 2.04 7.70 10.90; 0.61 9.09 11.60; 1.57 6.30 13.34; 3.08 7.63 13.89; 1.65 10.44 6.00; 0.14 11.82 6.70; 1.67 9.07 8.34; 0.11 10.44 9.13; 2.08 10.45 10.94; 0.60 11.82 11.67; 1.49 9.05 13.44; 3.06 10.46 14.06; 1.65 13.19 6.00; 0.14 0.81 6.70; 1.67 11.82 8.34; 0.13 13.19 9.14; 2.06 13.18 10.92; 0.59 0.80 11.56; 1.49 11.82 13.52; 3.08 13.31 14.09; 1.65 2.18 6.00; 0.14 3.56 6.70; 1.67 0.81 8.34; 0.13 2.19 9.13; 2.05 2.20 10.90; 0.59 3.57 11.62; 1.58 0.84 13.33; 0.05 2.16 13.93"}, "notes_on_the_results": {"warnings": ["The electrode's bonds have changed by 0.16 Å rms since it was joined, so it may no longer have the named structure."]}, "run_times": ["structure search with the learned potential PET-MAD and D3 (130 atoms): 318 s on 16 vCPUs (AMD EPYC).", "r²SCAN+rVV10 relaxation of the stack in our DFT code (130 atoms): 461 s on 16 vCPUs (AMD EPYC).", "r²SCAN+rVV10 gating of the stack with frozen ions in our DFT code (130 atoms): 598 s on 16 vCPUs (AMD EPYC).", "r²SCAN+rVV10 gating of the stack with relaxed ions in our DFT code (130 atoms): 1,253 s on 32 vCPUs (AMD EPYC).", "r²SCAN+rVV10 dielectric response of the bulk crystal in our DFT code (6 atoms): 23 s on 16 vCPUs (AMD EPYC)."]}